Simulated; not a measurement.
{"formula": "TiNiP", "space_group": "Pnma", "property": "plasma frequency and Fermi velocity", "method": {"name": "r²SCAN", "program": "The DFT code and BoltzTraP2 26.3.1", "known_error": "In our tests on 28 metals, its plasma frequencies missed the measured ones by 13% in the median and were mostly too high, most of all in the magnets Fe and FeSn, at 1.7 and 2.6 times the measured."}, "notes": ["BoltzTraP2 interpolated the bands from 600 irreducible k-points. The sums over the Fermi surface are at 300 K, without spin–orbit coupling. The plasma frequency is Drude's, unscreened. All electrons are taken to have one mean free path λ, which isn't calculated. Correlations that make electrons heavier are left out."], "caution": "The crystal's structure or ground state is in some doubt; see the notes after the results.", "values": {"plasma_frequency_eV": 2.16, "rms_fermi_velocity_1e5_m_per_s": 1.88, "resistivity_times_mean_free_path_1e-16_ohm_m2": 21.0, "lowest_plasma_frequency_eV": 1.81, "highest_plasma_frequency_eV": 2.51, "resistivity_times_mean_free_path_along_best_axis_1e-16_ohm_m2": 15.5, "resistivity_times_mean_free_path_along_worst_axis_1e-16_ohm_m2": 28.7}, "structure": {"cell": {"a": 6.039, "b": 3.554, "c": 6.879}, "sites": [["Ti", "4c", 0.0249, 0.25, 0.1756], ["Ni", "4c", 0.1474, 0.25, 0.5641], ["P", "4c", 0.2701, 0.25, 0.878]], "relaxed_in": "r²SCAN", "starting_structure": "a calculated one from the Materials Project"}, "ground_state": {"method": "r²SCAN", "program": "dft", "energy_above_hull_meV_per_atom": 0, "magnetic_order": "none"}, "notes_on_the_results": {"notes": ["The plasma frequency is 2.51 eV along a, 2.10 along c and 1.81 along b, with a root mean square of 2.16.", "The resistivity times λ is 15.5 × 10⁻¹⁶ Ω m² along a, 22.9 along c and 28.7 along b, with a harmonic mean of 21.0.", "The remaining notes are on the crystal's structure and ground state.", "Learned potentials relaxed some other structures of this formula and put them higher, and DFT didn't calculate them, so one may still be lower."]}, "run_times": {"this_property": ["r²SCAN single point with band energies, 5 runs (12 atoms, 320 k-points): from 12 s (bands at 236 k-points) to 27 s (bands at 99 k-points) on 16 vCPUs, summing to 84 s.", "BoltzTraP2, band interpolation and Boltzmann transport, 3 runs (12 atoms, 6 bands): from 3 s (99 irreducible k-points) to 5 s (600 irreducible k-points) on 4 vCPUs (AMD EPYC), summing to 11 s.", "Together these used 23 vCPU-minutes."]}}